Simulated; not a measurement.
{"material": "amorphous SiO₂/largely crystalline HfO₂ with an oxide layer of 75% P and 25% Ta", "family": "dipole layers between amorphous silica and largely crystalline hafnia", "design": {"dopant": "Ta", "codopant": "P", "share": 75}, "added_cations_1e14_per_cm2": {"P": 5.44, "Ta": 1.81}, "method": "Learned potentials made this structure. NEP89 quenched the two films, and PET-MAD relaxed them, and then, with every mass set to 25 u, melted the middle of the stack at 5000 K, held it at 3200 K for 4.5 ps, cooled it to 1400 K in 9 ps and then to 100 K, and relaxed it. r²SCAN at 500 eV (PAW, Γ point, dipole correction) then relaxed it for up to 12 steps, towards 0.12 eV/Å. Atoms tagged 0 stayed where the potentials put them, and those tagged 2 moved as one body. The undoped stacks' and crystalline oxides' values were calculated beforehand in the DFT code, with the same PAW files. A threshold shift is the vacuum step of a blank, which is the same stack with a layer of HfO₂, less this stack's. In trials with P alone, no chain of bonds joined the silica to the hafnia in 3 of 16 cells. The shift of such a cell is that of two separate faces with the oxide between them, and not of a bonded gate stack.", "check_against_measurements": "This method missed its check: for six elements, differences between mean shifts were 0.32 V off, where 0.25 was allowed and predicting no change gives 0.44. That supports a large change's direction, and not its size. The other quantities are unchecked.", "limits": "There is no silicon channel, gate metal or fixed charge, and the layer was put at the interface by hand. The potentials have no explicit long-range electrostatics. PET-MAD's energies favour large dipoles more than r²SCAN's do, so it probably exaggerates differences between layers. The slab's free faces can set its gap. The melt's height is fixed by an assumed volume for each oxide, which the added thickness mostly repeats.", "note": "This is one small glass. Its step scatters from glass to glass by 0.6 to 1.2 V, depending on the layer, so only the mean of many is a prediction. A state's shares are as the DFT code divides it among the atoms, and another division would give other shares.", "zero_of_the_shifts": "The blank only adds HfO₂ to HfO₂, which should shift nothing, yet its vacuum step lies 0.26 ± 0.05 V from that of the stack with no layer, for an unknown cause. So the zero of these shifts is unsure by about that much, and those from the blank were mostly more negative than the measured ones.", "r2SCAN": {"vacuum_step_hafnia_less_silica_eV": -0.017, "slab_gap_eV": 3.868, "highest_filled_state_shares": {"Si": 0.0, "O": 0.95, "Hf": 0.05, "P": 0.0, "Ta": 0.0}, "lowest_empty_state_shares": {"Si": 0.01, "O": 0.49, "Hf": 0.45, "P": 0.01, "Ta": 0.05}, "threshold_shift_V": -1.144, "largest_force_left_eV_per_angstrom": 0.109, "dopants": {"P": {"effective_coordination_number": 3.95, "oxygen_bond_angstrom": 1.531, "share_of_its_oxygens_on_Si": 0.17, "share_of_its_oxygens_on_Hf": 0.79}, "Ta": {"effective_coordination_number": 4.26, "oxygen_bond_angstrom": 1.884, "share_of_its_oxygens_on_Si": 0.3, "share_of_its_oxygens_on_Hf": 0.7}}, "Si_O_Si_bridges": 44, "oxygens_on_one_Si": 8, "O_O_bonds": 0}, "structure_from_the_learned_potentials": {"cell_angstrom": [10.5, 10.5, 31.0], "elements": "Si Si O O Si O Si O Si Si O O O O O O Si O O Si O O Si O O O O O Si O O O O Si O O Si Si O O Si O Si Si O O Si Si O O O O O O Si O O O O O O O Si O O Si O Si Si O O Si O O O O O O Hf O Hf O O O Hf O O O O O O O Hf O O Hf O O O Hf O Hf Hf Hf Hf O Hf O Hf Hf O Hf O O O O O Hf O O Hf Hf O O Hf Hf O O O O O O O O O Hf Hf O O O Hf O Hf Hf O O P P O P P P O O P O O O O O O O O O O Ta O O O Ta O O", "tags": "0101000011100001110111100100111111100110000111000101011000111001111011102221111221112111112212221111212212212112212121122121211112111222112111121111111111111111111111111111", "positions_angstrom": [[4.026, 0.804, 6.413], [8.862, 4.47, 10.733], [7.85, 9.579, 5.567], [8.07, 5.747, 10.161], [6.425, 9.243, 6.324], [7.815, 1.216, 8.781], [9.622, 6.257, 6.242], [5.628, 2.714, 9.06], [4.968, 8.015, 10.827], [2.572, 2.409, 11.043], [1.303, 2.563, 12.096], [0.784, 2.546, 5.722], [5.471, 4.987, 5.773], [0.204, 5.222, 5.542], [9.85, 6.064, 7.861], [3.814, 7.268, 9.962], [6.924, 2.086, 9.848], [1.912, 9.665, 9.466], [6.724, 6.075, 7.834], [6.675, 6.14, 9.456], [10.225, 4.359, 9.876], [3.457, 3.65, 10.465], [0.28, 1.92, 13.181], [9.876, 7.841, 5.895], [8.093, 5.905, 5.732], [4.8, 9.623, 10.765], [2.8, 4.302, 5.661], [1.184, 4.244, 7.735], [9.422, 4.55, 13.904], [6.264, 1.252, 11.095], [1.522, 6.207, 9.54], [1.925, 1.823, 9.697], [7.281, 0.583, 14.143], [4.634, 3.968, 9.37], [5.555, 5.112, 10.019], [3.598, 0.368, 7.946], [8.024, 10.09, 8.69], [2.488, 6.733, 10.723], [6.335, 7.59, 10.081], [4.524, 2.376, 6.257], [1.084, 0.961, 6.025], [5.212, 10.276, 5.94], [9.383, 9.387, 6.137], [9.266, 9.266, 11.244], [10.115, 8.106, 10.452], [3.608, 1.326, 11.629], [1.238, 4.073, 6.123], [2.177, 0.593, 8.735], [4.113, 4.438, 7.914], [5.48, 2.353, 14.151], [6.049, 7.687, 5.926], [2.794, 5.805, 11.98], [2.629, 0.649, 5.544], [8.098, 9.688, 10.244], [8.72, 10.466, 13.737], [6.734, 9.429, 7.927], [9.28, 9.691, 7.742], [1.032, 0.646, 7.613], [7.923, 3.165, 10.525], [1.022, 0.766, 14.112], [1.936, 8.083, 11.49], [10.432, 10.447, 5.444], [4.257, 4.004, 6.356], [8.658, 9.168, 12.759], [7.856, 4.682, 14.454], [1.006, 9.033, 10.612], [0.142, 10.217, 11.334], [0.467, 5.274, 8.755], [4.962, 0.456, 11.627], [9.281, 4.66, 12.299], [2.86, 2.113, 14.665], [6.55, 6.152, 6.24], [5.605, 9.791, 24.744], [8.071, 8.372, 23.402], [3.056, 9.915, 24.858], [2.434, 4.396, 16.14], [9.424, 2.827, 18.027], [0.414, 1.275, 22.91], [7.687, 10.317, 19.331], [0.078, 9.942, 24.901], [9.907, 1.368, 24.548], [5.375, 6.62, 17.451], [3.772, 6.616, 20.672], [0.309, 4.773, 22.747], [9.674, 4.705, 24.415], [7.834, 7.882, 16.74], [1.0, 6.339, 20.878], [3.697, 2.805, 21.242], [1.063, 5.303, 18.041], [9.378, 3.63, 20.438], [3.167, 6.572, 24.785], [8.095, 4.52, 23.231], [2.117, 3.519, 18.021], [0.671, 3.031, 24.694], [8.54, 6.398, 24.876], [6.827, 9.976, 23.175], [3.264, 4.595, 19.214], [4.459, 8.908, 17.327], [5.63, 8.165, 22.57], [7.306, 6.59, 18.36], [5.635, 1.316, 22.939], [5.377, 7.82, 20.622], [4.31, 8.254, 24.296], [2.0, 3.027, 23.169], [4.294, 0.414, 17.476], [2.823, 8.281, 22.882], [1.712, 9.978, 23.251], [9.174, 1.208, 19.894], [4.362, 1.068, 24.549], [5.174, 1.486, 20.843], [9.032, 6.21, 19.173], [9.732, 8.047, 24.453], [0.48, 6.458, 24.757], [5.773, 0.719, 18.871], [2.9, 4.819, 22.941], [5.434, 5.085, 22.67], [5.888, 1.758, 25.556], [2.212, 6.477, 19.339], [6.812, 10.44, 21.179], [8.758, 2.978, 25.257], [7.036, 6.346, 23.358], [4.711, 4.56, 20.785], [8.146, 0.888, 23.827], [0.888, 2.544, 19.408], [4.43, 4.955, 24.45], [9.292, 1.732, 16.403], [10.286, 5.529, 14.792], [8.303, 0.348, 17.35], [6.084, 5.959, 19.916], [3.586, 3.032, 24.619], [0.382, 8.201, 22.913], [8.088, 6.601, 21.668], [7.741, 2.802, 15.932], [5.659, 6.784, 24.732], [2.84, 1.163, 23.027], [1.794, 6.482, 23.187], [4.114, 3.502, 15.409], [0.226, 7.872, 16.581], [6.118, 4.311, 25.236], [6.095, 3.107, 20.47], [1.197, 6.17, 16.064], [3.749, 2.42, 17.254], [9.574, 5.598, 20.934], [6.947, 2.825, 24.317], [2.104, 6.911, 14.446], [2.213, 8.514, 19.27], [9.843, 2.526, 19.506], [7.326, 4.29, 15.884], [5.123, 0.038, 13.216], [2.679, 9.752, 20.024], [1.912, 1.15, 15.357], [5.778, 0.895, 14.345], [1.749, 10.128, 21.138], [4.854, 7.572, 12.383], [4.348, 7.483, 16.762], [2.603, 0.023, 16.052], [6.76, 8.447, 19.287], [9.409, 10.255, 15.202], [10.13, 3.054, 14.206], [2.934, 6.952, 17.167], [4.145, 9.526, 20.569], [9.381, 1.163, 12.848], [5.833, 4.343, 16.015], [9.276, 9.092, 18.763], [2.905, 0.414, 19.019], [3.685, 6.556, 13.566], [4.218, 4.872, 13.97], [4.529, 7.438, 15.234], [7.942, 5.118, 16.971], [9.263, 8.953, 16.927], [5.398, 0.424, 15.722], [0.928, 1.841, 16.379]]}, "structure_after_r2SCAN": {"cell_angstrom": [10.5, 10.5, 31.0], "elements": "Si Si O O Si O Si O Si Si O O O O O O Si O O Si O O Si O O O O O Si O O O O Si O O Si Si O O Si O Si Si O O Si Si O O O O O O Si O O O O O O O Si O O Si O Si Si O O Si O O O O O O Hf O Hf O O O Hf O O O O O O O Hf O O Hf O O O Hf O Hf Hf Hf Hf O Hf O Hf Hf O Hf O O O O O Hf O O Hf Hf O O Hf Hf O O O O O O O O O Hf Hf O O O Hf O Hf Hf O O P P O P P P O O P O O O O O O O O O O Ta O O O Ta O O", "tags": "0101000011100001110111100100111111100110000111000101011000111001111011102221111221112111112212221111212212212112212121122121211112111222112111121111111111111111111111111111", "positions_angstrom": [[4.026, 0.804, 6.413], [8.897, 4.47, 10.748], [7.85, 9.579, 5.567], [8.095, 5.757, 10.2], [6.425, 9.243, 6.324], [7.815, 1.216, 8.781], [9.622, 6.257, 6.242], [5.628, 2.714, 9.06], [5.026, 8.062, 10.724], [2.642, 2.416, 11.019], [1.418, 2.623, 12.088], [0.784, 2.546, 5.722], [5.471, 4.987, 5.773], [0.204, 5.222, 5.542], [9.85, 6.064, 7.861], [3.85, 7.304, 9.898], [6.945, 2.108, 9.839], [1.969, 9.626, 9.402], [6.724, 6.075, 7.834], [6.718, 6.142, 9.452], [10.229, 4.346, 9.854], [3.486, 3.666, 10.435], [0.455, 1.92, 13.178], [9.876, 7.841, 5.895], [8.093, 5.905, 5.732], [4.838, 9.665, 10.675], [2.8, 4.302, 5.661], [1.184, 4.244, 7.735], [9.632, 4.554, 13.892], [6.327, 1.261, 11.081], [1.564, 6.161, 9.551], [1.948, 1.813, 9.704], [7.477, 0.496, 13.991], [4.665, 3.987, 9.362], [5.584, 5.128, 10.014], [3.598, 0.368, 7.946], [8.024, 10.09, 8.69], [2.567, 6.716, 10.703], [6.388, 7.623, 9.986], [4.524, 2.376, 6.257], [1.084, 0.961, 6.025], [5.212, 10.276, 5.94], [9.383, 9.387, 6.137], [9.342, 9.229, 11.169], [10.168, 8.067, 10.364], [3.677, 1.332, 11.594], [1.238, 4.073, 6.123], [2.177, 0.593, 8.735], [4.113, 4.438, 7.914], [5.773, 2.348, 14.008], [6.049, 7.687, 5.926], [2.985, 5.815, 11.944], [2.629, 0.649, 5.544], [8.131, 9.673, 10.236], [8.938, 10.416, 13.667], [6.734, 9.429, 7.927], [9.28, 9.691, 7.742], [1.032, 0.646, 7.613], [7.941, 3.185, 10.516], [1.257, 0.774, 14.056], [1.973, 8.054, 11.452], [10.432, 10.447, 5.444], [4.257, 4.004, 6.356], [8.833, 9.111, 12.706], [8.092, 4.674, 14.482], [1.062, 8.985, 10.536], [0.203, 10.194, 11.214], [0.467, 5.274, 8.755], [5.026, 0.462, 11.59], [9.399, 4.637, 12.29], [3.146, 2.081, 14.537], [6.55, 6.152, 6.24], [6.103, 9.756, 24.644], [8.569, 8.336, 23.301], [3.553, 9.879, 24.757], [2.738, 4.366, 16.016], [9.788, 2.792, 17.952], [0.91, 1.251, 22.812], [8.08, 10.266, 19.239], [0.576, 9.907, 24.8], [10.405, 1.333, 24.447], [5.771, 6.637, 17.364], [4.187, 6.579, 20.587], [0.797, 4.744, 22.637], [10.172, 4.67, 24.314], [8.255, 7.791, 16.644], [1.418, 6.307, 20.757], [4.122, 2.768, 21.156], [1.442, 5.283, 17.957], [9.784, 3.567, 20.377], [3.664, 6.537, 24.684], [8.593, 4.485, 23.13], [2.48, 3.5, 17.931], [1.168, 2.996, 24.593], [9.038, 6.362, 24.775], [7.324, 9.941, 23.074], [3.653, 4.547, 19.12], [4.812, 8.902, 17.196], [6.105, 8.14, 22.466], [7.72, 6.538, 18.313], [6.132, 1.28, 22.838], [5.785, 7.792, 20.54], [4.808, 8.219, 24.195], [2.498, 2.992, 23.068], [4.657, 0.401, 17.398], [3.321, 8.246, 22.781], [2.209, 9.942, 23.15], [9.581, 1.154, 19.806], [4.86, 1.033, 24.448], [5.609, 1.45, 20.765], [9.45, 6.12, 19.083], [10.23, 8.012, 24.352], [0.978, 6.422, 24.656], [6.16, 0.679, 18.76], [3.398, 4.784, 22.84], [5.928, 5.033, 22.56], [6.385, 1.723, 25.455], [2.63, 6.44, 19.246], [7.237, 10.4, 21.071], [9.255, 2.942, 25.156], [7.534, 6.311, 23.257], [5.123, 4.525, 20.704], [8.644, 0.852, 23.726], [1.274, 2.5, 19.301], [4.927, 4.92, 24.349], [9.616, 1.728, 16.332], [10.57, 5.526, 14.713], [8.7, 0.308, 17.276], [6.493, 5.923, 19.836], [4.084, 2.997, 24.518], [0.879, 8.15, 22.816], [8.536, 6.588, 21.546], [7.996, 2.719, 15.902], [6.156, 6.749, 24.631], [3.338, 1.128, 22.926], [2.291, 6.446, 23.086], [4.396, 3.479, 15.284], [0.643, 7.884, 16.504], [6.616, 4.275, 25.135], [6.501, 3.075, 20.342], [1.521, 6.144, 15.992], [4.079, 2.393, 17.125], [10.005, 5.545, 20.858], [7.445, 2.79, 24.216], [2.422, 6.898, 14.386], [2.643, 8.475, 19.177], [10.232, 2.477, 19.428], [7.579, 4.206, 15.89], [5.248, 0.029, 13.16], [3.097, 9.72, 19.925], [2.212, 1.131, 15.268], [6.01, 0.884, 14.227], [2.177, 10.085, 21.046], [5.018, 7.628, 12.28], [4.726, 7.462, 16.663], [2.904, -0.007, 15.936], [7.15, 8.408, 19.186], [9.655, 10.212, 15.102], [10.306, 3.038, 14.217], [3.32, 6.904, 17.053], [4.569, 9.509, 20.452], [9.585, 1.145, 12.813], [6.088, 4.272, 16.007], [9.656, 9.029, 18.673], [3.274, 0.384, 18.917], [3.989, 6.542, 13.505], [4.566, 4.852, 13.846], [4.892, 7.407, 15.128], [8.226, 4.99, 16.985], [9.638, 8.912, 16.834], [5.676, 0.451, 15.623], [1.26, 1.834, 16.305]]}, "run_times": ["melt and quench of 2 cells with the learned potential PET-MAD, 64 runs (172 atoms): 2,113 to 5,304 s each on 4 vCPUs (AMD EPYC, Intel Xeon).", "r²SCAN relaxation, 128 runs (172 atoms): 117 to 1,075 s each on 16 vCPUs (AMD EPYC, Intel Xeon).", "HSE06 single point, 4 runs (172 atoms): 440 to 732 s each on 16 vCPUs (AMD EPYC, Intel Xeon)."]}